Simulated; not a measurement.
{"formula": "V", "space_group": "Im-3m", "property": "relaxed structure and formation energy", "method": {"name": "r²SCAN", "program": "dft", "known_error": "On elements in our tests, it missed measured volumes by 1.5% on average. Its competing phases and elements may have used any of our builds. Put on one zero, their energies agreed within 0.13 meV per atom in nine of ten, but about one magnetic run in fifty ended in another state."}, "notes": ["The hull is built from a list of measured and predicted phases of these elements, in the same method. Most of those were relaxed by a learned potential and then loosely by DFT, which in a few left the potential's cell as it was.", "In our tests the cohesive energies of 22 transition metals missed by 0.4 eV per atom on average, and a compound carries its elements' errors in proportion.", "The states at the Fermi level are averaged over about 0.1 eV.", "The formation energy is relative to bcc V."], "structure": {"cell": {"a": 2.982}, "sites": [["V", "2a", 0, 0, 0]], "relaxed_in": "r²SCAN", "before_relaxation": {"source": "a calculated one from the Open Quantum Materials Database", "space_group": "R-3m", "cell": {"a": 3.941, "c": 2.828}, "sites": [["V", "3a", 0, 0, 0]]}}, "values": {"formation_energy_eV_per_atom": 0.0, "energy_above_hull_meV_per_atom": 0, "cohesive_energy_eV_per_atom": 4.67, "band_gap_eV": 0.0, "states_at_fermi_level_per_eV_per_atom": 1.67, "unenhanced_sommerfeld_coefficient_mJ_per_K2_per_mol_of_atoms": 3.94, "density_g_per_cm3": 6.38, "volume_Å3_per_atom": 13.26, "magnetic_order": "none", "list_of_orders": [{"order": "parallel spins", "energy_meV_per_magnetic_atom": -0.9}, {"order": "no moments", "energy_meV_per_magnetic_atom": 0}], "dimensions_of_bonding": 3, "is_polar": false, "nearest_neighbours_Å": {"V–V": 2.58}, "neighbours": {"V": "14 V (8 at 2.58 and 6 at 2.98 Å)"}}, "measured": ["Measured at 300 K: a = 3.026 Å (Evans et al., Inorganic Chemistry, 2009; COD 4302557). The relaxed volume is 4.3% smaller.", "The measured cohesive energy is 5.34 eV per atom, with the zero-point energy taken out (quoted by Jana and Śmiga, arXiv:2611.38481, 2026).", "The measured positron lifetime in the perfect crystal is 123 ps, on an annealed sample (Brusa et al., Nuclear Instruments and Methods in Physics Research B, 2002).", "The measured bulk modulus is 158.9 GPa, by x-ray diffraction under pressure, on a single crystal (quoted by Gulick et al., Metals, 2025).", "The measured isotropic shear modulus is 47.9 GPa, by shock compression (quoted by Gulick et al., Metals, 2025).", "The measured isotropic Poisson's ratio is 0.364, from ultrasonic speeds of sound, on a polycrystal (Chhabildas and Hills, Sandia Report SAND85-0322C, 1985).", "The measured hardness is 0.618 GPa, a Vickers hardness (quoted by Temesi et al., Materials, 2024).", "The measured longitudinal speed of sound is 6.02 km/s, by ultrasonic measurement, on a polycrystal (Chhabildas and Hills, Sandia Report SAND85-0322C, 1985).", "The measured transverse speed of sound is 2.79 km/s, by ultrasonic measurement, on a polycrystal (Chhabildas and Hills, Sandia Report SAND85-0322C, 1985).", "The measured Debye temperature is 382 K, from the low-temperature heat capacity (Radebaugh and Keesom, Physical Review, 1966).", "The measured melting point is 2183 K (quoted by Naplekov and Yanovsky, arXiv:2508.06308, 2025).", "The measured heat capacity is 24.9 J/(K·mol of atoms), at 298 K (quoted by the CRC Handbook of Chemistry and Physics, 2000).", "The measured standard entropy is 28.9 J/(K·mol of atoms), at 298 K (quoted by the CRC Handbook of Chemistry and Physics, 2000).", "The measured Grüneisen parameter is 1.3, from expansion, compressibility and heat capacity (assessed by Murali et al., arXiv:1504.03537, 2015).", "The measured resistivity is 19.7 μΩ cm, at 293 K (quoted by Wikipedia).", "The measured electron–phonon coupling is 0.82, by superconducting tunnelling (quoted by Savrasov and Savrasov, arXiv:cond-mat/9604124, 1996).", "The measured superconducting critical temperature is 5.38 K, from the specific heat, on a sample with a resistivity ratio of 140 (Radebaugh and Keesom, Physical Review, 1966).", "The measured work function is 4.3 ± 0.1 eV, at room temperature, by photoelectric yield, on a polycrystalline film (Eastman, Physical Review B, 1970).", "The measured formation enthalpy of a vacancy is 2.07 eV, by positron annihilation (quoted from Kraftmakher's compilation).", "The measured elastic constants are C₁₁ = 228 GPa, C₁₂ = 119 GPa and C₄₄ = 42.6 GPa, at room temperature, on a single crystal (quoted by Yousefpour and Bhattacharya, arXiv:2612.09144, 2026).", "A measured cohesive energy includes spin–orbit coupling, which usually lowers it, and which matters only with heavier elements. Zero-point motion, which a calculated one leaves out, lowers it too, unless that has been taken out.", "Measured: Sommerfeld coefficient 9.26 mJ/(K²·mol of atoms) (low-temperature calorimetry).", "Measured: Sommerfeld coefficient 9.04 mJ/(K²·mol of atoms) (mean of experimental values).", "Measured: Sommerfeld coefficient 9.8 mJ/(K²·mol of atoms) (bcc).", "Measured: cohesive energy 5.28 eV per atom (heat of sublimation).", "Measured: cohesive energy 515 kJ/mol.", "Measured: cohesive energy 502 kJ/mol (heat of atomization).", "Measured: density 5.96 g/cm³ (bcc, 293 K).", "Measured: density 6110 kg/m³ (cubic, 298 K).", "Measured: density 6.11 g/cm³ (bcc).", "Measured: volume 13.85 Å³/atom (diffraction).", "Measured: volume 13.78 Å³/atom (diffraction).", "Measured: volume 13.86 Å³/atom (diffraction)."], "notes_on_the_results": {"notes": ["DFT reaches this structure both by itself and after a learned potential has taken the relaxation's first steps. No distortion of lower symmetry was looked for, except any that an order of spins or orbitals brings, so the crystal may be unstable against one.", "The crystal's relaxation began in space group R-3m with 1 atom in the primitive cell, and ended within 0.03 Å of the higher symmetry of space group Im-3m.", "Learned potentials relaxed some other structures of this formula and put them higher, and DFT didn't calculate them. The nearest are in space groups P6_3/mmc and Fm-3m, and are estimated to lie about 150 and 245 meV per atom higher.", "The relaxed crystal is itself among the listed phases, one from the Materials Project, and the Materials Project or the COD lists a sample in its space group.", "This is the lowest state found from four collinear starts. The list's distances and energies, per V, are from rougher runs with fewer k-points, on the structure relaxed from parallel spins. With the two compared states relaxed and with the full k-points, none of them keeps its moments."]}, "run_times": {"relaxation_and_ground_state": ["The learned potential PET-OMat, first guess at the structure, which DFT may not use (1 atom): 10 s on 4 vCPUs (AMD EPYC).", "r²SCAN single point, 6 runs: from 4 s (1 atom, 16×16×16 k-mesh, light settings) to 8 s (2 atoms, 2,048 k-points, spin-polarised, light settings) on 4 vCPUs (AMD EPYC), summing to 33 s.", "r²SCAN relaxation, 7 runs (1 atom): from 7 s (26×26×26 k-mesh, 4 steps) to 30 s (20×20×20 k-mesh, spin-polarised, 10 steps) on 4 vCPUs (AMD EPYC), summing to 2.2 min.", "r²SCAN single point with band energies (1 atom, 15×15×15 k-mesh, bands at 467 k-points): 5 s on 4 vCPUs (AMD EPYC).", "Together these used 12 vCPU-minutes."]}}